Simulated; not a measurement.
{"formula": "CrNb3(PO4)6", "space_group": "R3", "property": "electric field gradients and quadrupole couplings", "method": {"name": "r²SCAN+U (U = 1 eV on Cr)", "program": "dft", "known_error": "In our tests on 74 crystals, none a known magnet or with a U, 83 quadrupole couplings lay typically 10% from the measured ones, but small ones can be far off, and in four salts with nearly degenerate d orbitals Fe's Mössbauer splittings were mostly 1.6 to 3 times too large."}, "notes": ["The gradients are for atoms at rest. Vzz is the tensor's principal value of largest size. A coupling is the size of eQVzz/h, for the isotope's tabulated quadrupole moment Q (Stone, IAEA, INDC(NDS)-0833, 2021). A site's number counts its element's sites in the structure's order.", "The gradients are those of the magnetic state, whose order, uneven filling of the orbitals or slight distortion can give a site a gradient or an asymmetry that the structure's symmetry forbids. Where it makes a site's atoms differ, the largest is given. An NQR line leaves out the hyperfine field of that order, which would split it.", "The remaining notes are on the crystal's structure and ground state.", "In our tests on oxides, the gap in r²SCAN with a U missed measured ones by 0.5 eV on average, and was about as often too wide as too narrow.", "r²SCAN+U can choose the wrong magnetic order, or give one to a crystal that really has none."], "caution": "The crystal's structure or ground state is in some doubt; see the notes after the results.", "values": {"sites": {"Cr": {"Vzz_1e21_V_per_m2": 0.012, "asymmetry": 0.0, "isotope": "53Cr", "quadrupole_coupling_size_MHz": 0.044, "highest_NQR_line_MHz": 0.022}, "Nb1": {"Vzz_1e21_V_per_m2": 0.9, "asymmetry": 0.0, "Vzz_axis": "along c", "isotope": "93Nb", "quadrupole_coupling_size_MHz": 7.0, "highest_NQR_line_MHz": 1.17}, "Nb2": {"Vzz_1e21_V_per_m2": 1.3, "asymmetry": 0.0, "Vzz_axis": "along c", "isotope": "93Nb", "quadrupole_coupling_size_MHz": 10.1, "highest_NQR_line_MHz": 1.68}, "Nb3": {"Vzz_1e21_V_per_m2": 3.01, "asymmetry": 0.0, "Vzz_axis": "along c", "isotope": "93Nb", "quadrupole_coupling_size_MHz": 23.3, "highest_NQR_line_MHz": 3.89}, "P1": {"Vzz_1e21_V_per_m2": -2.79, "asymmetry": 0.36}, "P2": {"Vzz_1e21_V_per_m2": -3.47, "asymmetry": 0.28}, "O1": {"Vzz_1e21_V_per_m2": 9.69, "asymmetry": 0.09, "isotope": "17O", "quadrupole_coupling_size_MHz": 6.0, "highest_NQR_line_MHz": 1.8}, "O2": {"Vzz_1e21_V_per_m2": 9.4, "asymmetry": 0.06, "isotope": "17O", "quadrupole_coupling_size_MHz": 5.82, "highest_NQR_line_MHz": 1.74}, "O3": {"Vzz_1e21_V_per_m2": 9.27, "asymmetry": 0.08, "isotope": "17O", "quadrupole_coupling_size_MHz": 5.74, "highest_NQR_line_MHz": 1.72}, "O4": {"Vzz_1e21_V_per_m2": 10.0, "asymmetry": 0.11, "isotope": "17O", "quadrupole_coupling_size_MHz": 6.21, "highest_NQR_line_MHz": 1.86}, "O5": {"Vzz_1e21_V_per_m2": 9.32, "asymmetry": 0.06, "isotope": "17O", "quadrupole_coupling_size_MHz": 5.77, "highest_NQR_line_MHz": 1.73}, "O6": {"Vzz_1e21_V_per_m2": 9.75, "asymmetry": 0.05, "isotope": "17O", "quadrupole_coupling_size_MHz": 6.04, "highest_NQR_line_MHz": 1.81}, "O7": {"Vzz_1e21_V_per_m2": 9.68, "asymmetry": 0.12, "isotope": "17O", "quadrupole_coupling_size_MHz": 5.99, "highest_NQR_line_MHz": 1.79}, "O8": {"Vzz_1e21_V_per_m2": 10.1, "asymmetry": 0.12, "isotope": "17O", "quadrupole_coupling_size_MHz": 6.26, "highest_NQR_line_MHz": 1.87}}}, "structure": {"cell": {"a": 8.615, "c": 22.204}, "sites": [["Cr", "3a", 0, 0, 0.0013], ["Nb", "3a", 0, 0, 0.2176], ["Nb", "3a", 0, 0, 0.4991], ["Nb", "3a", 0, 0, 0.715], ["P", "9b", 0.0042, 0.2789, 0.1051], ["P", "9b", 0.0084, 0.7183, 0.6083], ["O", "9b", 0.0159, 0.824, 0.5513], ["O", "9b", 0.048, 0.2106, 0.7622], ["O", "9b", 0.013, 0.8199, 0.2661], ["O", "9b", 0.0558, 0.2088, 0.0518], ["O", "9b", 0.1535, 0.4739, 0.1165], ["O", "9b", 0.1609, 0.4731, 0.83], ["O", "9b", 0.1736, 0.709, 0.3286], ["O", "9b", 0.1812, 0.7209, 0.6161]], "relaxed_in": "r²SCAN+U (U = 1 eV on Cr)", "starting_structure": "a calculated one from the Materials Project"}, "ground_state": {"method": "r²SCAN+U", "program": "dft", "energy_above_hull_meV_per_atom": 0, "magnetic_order": "ferromagnetic", "kind_of_order_is_decided_in_this_method": false}, "notes_on_the_results": {"notes": ["By Löwdin's projections, Nb1's d orbitals hold 2.89 electrons, and dxy + dx²−y² − (dxz + dyz)/2 − dz² is +0.02, with z along the axis of Vzz; Nb2's d orbitals hold 2.89 electrons, and dxy + dx²−y² − (dxz + dyz)/2 − dz² is +0.02, with z along the axis of Vzz; Nb3's d orbitals hold 2.88 electrons, and dxy + dx²−y² − (dxz + dyz)/2 − dz² is +0.02, with z along the axis of Vzz. These counts move charge from anions to cations, so they compare only between sites with like neighbours, and to about 0.03 electron. A positive imbalance makes Vzz more positive, but uneven p orbitals, which aren't counted, often outweigh it.", "The remaining notes are on the crystal's structure and ground state.", "The magnetic order is undecided, since the lowest states are too close to rank with confidence. The spins lie 8.6 Å or more apart and hardly couple, so they would be paramagnetic at all but the lowest temperatures."]}, "run_times": {"this_property": ["r²SCAN+U single point with electric field gradients (34 atoms, 98 k-points, spin-polarised): 62 s on 16 vCPUs (AMD EPYC).", "r²SCAN+U single point (34 atoms, 98 k-points, spin-polarised): 57 s on 16 vCPUs (AMD EPYC).", "Together these used 32 vCPU-minutes."]}}